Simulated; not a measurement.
{"material": "amorphous SiO₂/largely crystalline HfO₂ with an oxide layer of 50% Ca and 50% La", "family": "dipole layers between amorphous silica and largely crystalline hafnia", "design": {"dopant": "Ca", "codopant": "La", "share": 50}, "added_cations_1e14_per_cm2": {"Ca": 3.63, "La": 3.63}, "method": "Learned potentials made this structure. NEP89 quenched the two films, and PET-MAD relaxed them, and then, with every mass set to 25 u, melted the middle of the stack at 5000 K, held it at 3200 K for 4.5 ps, cooled it to 1400 K in 9 ps and then to 100 K, and relaxed it. r²SCAN at 500 eV (PAW, Γ point, dipole correction) then relaxed it for up to 12 steps, towards 0.12 eV/Å. Atoms tagged 0 stayed where the potentials put them, and those tagged 2 moved as one body. The undoped stacks' and crystalline oxides' values were calculated beforehand in the DFT code, with the same PAW files. A threshold shift is the vacuum step of a blank, which is the same stack with a layer of HfO₂, less this stack's.", "check_against_measurements": "This method missed its check: for six elements, differences between mean shifts were 0.32 V off, where 0.25 was allowed and predicting no change gives 0.44. That supports a large change's direction, and not its size. The other quantities are unchecked. No measured shift was compared for Ca.", "limits": "There is no silicon channel, gate metal or fixed charge, and the layer was put at the interface by hand. The potentials have no explicit long-range electrostatics. PET-MAD's energies favour large dipoles more than r²SCAN's do, so it probably exaggerates differences between layers. The slab's free faces can set its gap. The melt's height is fixed by an assumed volume for each oxide, which the added thickness mostly repeats.", "note": "This is one small glass. Its step scatters from glass to glass by 0.6 to 1.2 V, depending on the layer, so only the mean of many is a prediction. A state's shares are as the DFT code divides it among the atoms, and another division would give other shares.", "zero_of_the_shifts": "The blank only adds HfO₂ to HfO₂, which should shift nothing, yet its vacuum step lies 0.26 ± 0.05 V from that of the stack with no layer, for an unknown cause. So the zero of these shifts is unsure by about that much, and those from the blank were mostly more negative than the measured ones.", "threshold_shift_of_all_cells_V": {"mean": -0.722, "standard_error": 0.076, "cells": 127, "mean_from_the_stack_with_no_layer": -0.454}, "r2SCAN": {"vacuum_step_hafnia_less_silica_eV": -1.405, "slab_gap_eV": 4.035, "highest_filled_state_shares": {"O": 0.94, "Si": 0.04, "Hf": 0.0, "Ca": 0.01, "La": 0.01}, "lowest_empty_state_shares": {"O": 0.4, "Si": 0.0, "Hf": 0.6, "Ca": 0.0, "La": 0.0}, "threshold_shift_V": -0.088, "largest_force_left_eV_per_angstrom": 0.575, "dopants": {"Ca": {"effective_coordination_number": 4.9, "oxygen_bond_angstrom": 2.355, "share_of_its_oxygens_on_Si": 0.35, "share_of_its_oxygens_on_Hf": 0.71}, "La": {"effective_coordination_number": 4.91, "oxygen_bond_angstrom": 2.406, "share_of_its_oxygens_on_Si": 0.7, "share_of_its_oxygens_on_Hf": 0.5}}, "Si_O_Si_bridges": 40, "oxygens_on_one_Si": 16, "O_O_bonds": 0}, "HSE06_on_that_structure": {"vacuum_step_hafnia_less_silica_eV": -1.544, "slab_gap_eV": 5.108}, "structure_from_the_learned_potentials": {"cell_angstrom": [10.5, 10.5, 29.0], "elements": "O Si Si O O Si Si O O Si O O Si O O O O O Si O O O O O O O O O Si O O Si O O O Si Si O O O Si O O O Si O O Si O O Si Si Si O Si O O O O Si O O Si Si Si O Si Si O O O O Hf Hf O Hf Hf O O O Hf Hf O O O O O O O O O O Hf O O O Hf Hf Hf O O O O O O Hf O Hf O O O O O O O O O Hf Hf Hf O O O Hf O O O Hf O O Hf Hf Hf O O Hf O O Hf O O Hf O Hf O O O O Ca La O O La Ca O La O O Ca O Ca La", "tags": "100010111110100100110000101010101110111100001000010111000110101000100110121112112212122212122221121221112221121211222221211111121211212222111122111111111111111111", "positions_angstrom": [[10.467, 0.115, 10.03], [2.773, 7.508, 6.152], [5.548, 6.995, 6.956], [3.584, 1.217, 7.897], [2.866, 1.92, 10.648], [3.217, 6.475, 8.662], [9.99, 5.161, 10.697], [3.701, 3.958, 12.271], [4.001, 10.174, 10.09], [1.543, 8.882, 13.472], [7.702, 2.605, 9.294], [2.497, 7.604, 7.751], [3.993, 1.244, 14.822], [8.548, 8.969, 5.994], [0.393, 4.509, 6.73], [6.54, 8.377, 11.022], [6.854, 7.806, 7.468], [10.115, 5.268, 9.093], [3.906, 1.182, 9.545], [1.875, 7.65, 12.357], [9.142, 8.653, 8.564], [6.147, 5.694, 6.194], [2.276, 0.732, 5.764], [8.913, 0.657, 7.531], [1.01, 5.697, 11.174], [10.33, 0.14, 5.386], [8.921, 9.406, 11.726], [8.212, 4.478, 7.437], [7.41, 9.711, 11.142], [4.796, 1.503, 5.614], [9.684, 3.049, 16.234], [2.027, 4.667, 6.684], [3.024, 6.852, 10.243], [6.609, 0.1, 12.266], [5.241, 2.042, 9.873], [0.05, 9.358, 8.984], [6.171, 3.323, 9.488], [4.056, 1.461, 13.131], [1.674, 2.48, 13.002], [0.873, 10.059, 12.527], [6.69, 4.342, 6.895], [7.545, 0.778, 5.27], [4.416, 7.71, 5.999], [2.776, 3.269, 6.274], [9.208, 2.978, 12.264], [5.593, 3.934, 8.037], [2.401, 5.958, 5.716], [9.656, 5.201, 7.546], [9.346, 6.672, 6.935], [10.072, 3.584, 11.079], [8.824, 0.057, 5.999], [3.022, 2.477, 12.171], [10.1, 10.492, 11.604], [0.758, 8.203, 9.914], [1.202, 10.078, 6.092], [2.55, 5.073, 8.172], [4.798, 6.534, 8.316], [8.897, 5.988, 11.432], [6.098, 4.518, 10.482], [6.364, 1.635, 6.027], [7.641, 3.151, 12.254], [6.475, 1.238, 7.61], [9.071, 4.154, 15.203], [3.366, 1.736, 6.381], [7.773, 1.135, 8.593], [0.888, 9.844, 7.682], [1.524, 7.178, 10.822], [8.456, 7.984, 7.26], [6.737, 3.186, 5.782], [0.66, 8.622, 14.747], [7.599, 0.034, 9.757], [1.851, 8.677, 5.498], [4.373, 1.309, 19.706], [4.533, 2.236, 23.304], [9.805, 10.154, 20.148], [8.206, 8.884, 19.546], [4.473, 5.173, 19.25], [2.782, 1.088, 23.728], [2.388, 1.958, 19.574], [5.886, 10.343, 20.084], [2.78, 10.154, 22.2], [6.286, 10.152, 22.199], [9.86, 5.559, 15.435], [4.533, 3.489, 21.722], [9.524, 0.371, 15.937], [6.285, 8.779, 23.669], [9.783, 8.778, 23.68], [8.044, 8.741, 21.717], [3.599, 7.01, 19.259], [2.781, 6.34, 23.729], [7.33, 8.524, 16.025], [4.533, 0.765, 21.913], [9.78, 4.898, 22.205], [8.032, 6.017, 21.909], [6.284, 1.087, 23.727], [4.744, 8.927, 17.452], [8.05, 4.591, 19.296], [4.532, 7.487, 23.301], [1.228, 5.673, 16.163], [1.025, 8.741, 21.717], [8.035, 3.491, 21.72], [4.756, 6.763, 12.859], [1.399, 7.301, 17.105], [6.52, 7.782, 19.296], [1.032, 0.768, 21.912], [2.779, 4.9, 22.207], [4.531, 6.014, 21.914], [1.045, 0.332, 19.373], [4.995, 1.032, 17.799], [6.284, 3.529, 23.675], [1.073, 9.989, 17.702], [8.035, 0.768, 21.909], [10.382, 1.986, 18.784], [9.963, 4.77, 20.003], [1.032, 3.49, 21.725], [2.778, 8.78, 23.669], [6.283, 6.339, 23.728], [8.035, 2.235, 23.302], [6.283, 4.901, 22.204], [3.165, 5.744, 12.85], [4.534, 8.739, 21.717], [4.736, 2.618, 15.357], [5.122, 4.943, 17.342], [6.26, 10.05, 16.682], [6.286, 5.086, 20.107], [9.561, 7.786, 18.828], [1.406, 4.502, 17.738], [8.034, 7.487, 23.3], [2.652, 4.763, 20.103], [9.778, 3.527, 23.678], [1.105, 3.554, 19.451], [8.843, 1.512, 17.376], [1.029, 7.488, 23.301], [5.129, 0.063, 15.012], [9.78, 6.335, 23.729], [9.783, 10.149, 22.202], [9.782, 1.084, 23.73], [1.03, 6.015, 21.913], [4.753, 8.603, 19.462], [8.041, 5.676, 17.759], [2.611, 0.965, 15.547], [5.709, 2.862, 17.18], [2.782, 3.53, 23.68], [1.032, 2.234, 23.307], [7.459, 4.282, 15.208], [9.653, 3.475, 13.786], [7.517, 2.945, 18.321], [3.036, 10.08, 19.975], [2.667, 9.162, 16.3], [0.534, 1.45, 14.644], [7.061, 1.524, 16.213], [9.583, 1.359, 12.342], [4.594, 9.276, 12.072], [1.124, 6.975, 19.401], [4.76, 3.135, 19.017], [6.602, 1.932, 13.723], [7.903, 10.262, 18.073], [3.027, 9.249, 13.909], [6.735, 6.172, 11.57], [2.561, 5.644, 14.689], [9.822, 8.702, 16.602], [6.648, 6.378, 16.246]]}, "structure_after_r2SCAN": {"cell_angstrom": [10.5, 10.5, 29.0], "elements": "O Si Si O O Si Si O O Si O O Si O O O O O Si O O O O O O O O O Si O O Si O O O Si Si O O O Si O O O Si O O Si O O Si Si Si O Si O O O O Si O O Si Si Si O Si Si O O O O Hf Hf O Hf Hf O O O Hf Hf O O O O O O O O O O Hf O O O Hf Hf Hf O O O O O O Hf O Hf O O O O O O O O O Hf Hf Hf O O O Hf O O O Hf O O Hf Hf Hf O O Hf O O Hf O O Hf O Hf O O O O Ca La O O La Ca O La O O Ca O Ca La", "tags": "100010111110100100110000101010101110111100001000010111000110101000100110121112112212122212122221121221112221121211222221211111121211212222111122111111111111111111", "positions_angstrom": [[10.422, 0.032, 10.099], [2.773, 7.508, 6.152], [5.548, 6.995, 6.956], [3.584, 1.217, 7.897], [2.598, 2.051, 10.428], [3.217, 6.475, 8.662], [9.994, 5.071, 10.676], [3.725, 3.821, 12.126], [3.824, 10.258, 10.158], [1.445, 8.642, 13.442], [7.645, 2.615, 9.255], [2.497, 7.604, 7.751], [3.64, 1.194, 14.481], [8.548, 8.969, 5.994], [0.393, 4.509, 6.73], [6.398, 8.471, 11.067], [6.854, 7.806, 7.468], [10.115, 5.268, 9.093], [3.759, 1.23, 9.54], [2.003, 7.596, 12.248], [9.142, 8.653, 8.564], [6.147, 5.694, 6.194], [2.276, 0.732, 5.764], [8.913, 0.657, 7.531], [0.979, 5.67, 11.178], [10.33, 0.14, 5.386], [8.732, 9.514, 11.832], [8.212, 4.478, 7.437], [7.26, 9.824, 11.164], [4.796, 1.503, 5.614], [8.879, 3.368, 15.899], [2.027, 4.667, 6.684], [3.032, 6.749, 10.245], [6.352, 0.253, 12.13], [5.118, 2.074, 9.922], [0.05, 9.358, 8.984], [6.125, 3.296, 9.488], [3.504, 1.301, 12.798], [1.425, 2.882, 12.888], [0.782, 9.79, 12.518], [6.69, 4.342, 6.895], [7.545, 0.778, 5.27], [4.416, 7.71, 5.999], [2.776, 3.269, 6.274], [9.303, 2.847, 12.144], [5.593, 3.934, 8.037], [2.401, 5.958, 5.716], [9.656, 5.201, 7.546], [9.346, 6.672, 6.935], [10.128, 3.484, 10.932], [8.824, 0.057, 5.999], [2.671, 2.535, 11.979], [10.051, 10.42, 11.694], [0.779, 8.152, 9.848], [1.202, 10.078, 6.092], [2.55, 5.073, 8.172], [4.798, 6.534, 8.316], [8.841, 5.856, 11.374], [6.066, 4.388, 10.63], [6.364, 1.635, 6.027], [7.762, 2.811, 11.922], [6.475, 1.238, 7.61], [8.596, 4.45, 14.716], [3.366, 1.736, 6.381], [7.773, 1.135, 8.593], [0.888, 9.844, 7.682], [1.512, 7.13, 10.77], [8.456, 7.984, 7.26], [6.737, 3.186, 5.782], [0.483, 7.993, 14.544], [7.568, 0.039, 9.741], [1.851, 8.677, 5.498], [3.929, 1.42, 19.202], [4.125, 2.286, 22.761], [9.375, 10.213, 19.625], [7.776, 8.966, 19.033], [4.048, 5.287, 18.693], [2.374, 1.138, 23.185], [1.961, 2.072, 18.984], [5.541, 10.427, 19.565], [2.372, 10.204, 21.658], [5.877, 10.202, 21.656], [9.397, 5.812, 15.058], [4.124, 3.539, 21.179], [9.445, 0.678, 15.582], [5.876, 8.829, 23.126], [9.375, 8.828, 23.137], [7.635, 8.791, 21.174], [3.259, 7.137, 18.818], [2.372, 6.39, 23.186], [6.929, 8.629, 15.354], [4.124, 0.814, 21.37], [9.372, 4.948, 21.662], [7.624, 6.067, 21.366], [5.875, 1.137, 23.184], [4.517, 8.922, 16.948], [7.614, 4.879, 18.608], [4.124, 7.537, 22.758], [0.838, 5.912, 15.617], [0.616, 8.791, 21.174], [7.627, 3.541, 21.177], [4.807, 6.55, 12.982], [1.225, 7.135, 16.967], [6.144, 7.809, 18.959], [0.623, 0.818, 21.369], [2.371, 4.95, 21.664], [4.123, 6.064, 21.371], [0.61, 0.452, 18.912], [4.608, 1.075, 17.33], [5.876, 3.579, 23.132], [0.641, 9.806, 17.438], [7.626, 0.818, 21.366], [10.006, 2.046, 18.178], [9.555, 4.839, 19.341], [0.623, 3.54, 21.182], [2.37, 8.83, 23.126], [5.874, 6.389, 23.185], [7.626, 2.284, 22.76], [5.874, 4.951, 21.661], [3.158, 5.648, 12.659], [4.125, 8.789, 21.174], [4.236, 2.658, 14.932], [4.626, 5.015, 16.785], [5.922, 10.14, 16.124], [5.866, 5.148, 19.553], [9.026, 7.749, 18.322], [0.967, 4.26, 16.81], [7.626, 7.537, 22.757], [2.194, 4.858, 19.487], [9.37, 3.577, 23.136], [0.701, 3.7, 18.713], [8.342, 1.674, 16.897], [0.621, 7.538, 22.759], [4.858, 0.116, 14.481], [9.371, 6.385, 23.186], [9.374, 10.199, 21.66], [9.374, 1.134, 23.187], [0.622, 6.065, 21.37], [4.428, 8.689, 18.984], [7.341, 5.774, 16.981], [2.343, 0.831, 15.322], [5.255, 2.943, 16.725], [2.374, 3.579, 23.137], [0.623, 2.284, 22.764], [7.037, 4.613, 14.278], [9.517, 3.705, 13.529], [7.032, 3.111, 17.89], [2.626, 10.18, 19.465], [2.335, 9.072, 16.229], [0.53, 2.21, 14.948], [6.632, 1.653, 15.739], [9.821, 1.332, 12.42], [4.433, 9.362, 12.158], [0.676, 7.306, 19.068], [4.285, 3.232, 18.509], [5.939, 2.518, 12.886], [7.558, 10.281, 17.471], [2.871, 9.008, 14.036], [6.734, 6.28, 11.461], [2.398, 5.596, 14.393], [9.324, 8.849, 16.085], [5.926, 6.554, 15.431]]}, "run_times": ["melt and quench of 2 cells with the learned potential PET-MAD, 64 runs (162 atoms): 2,109 to 5,651 s each on 4 vCPUs (AMD EPYC, Intel Xeon).", "r²SCAN relaxation, 128 runs (162 atoms): 99 to 1,797 s each on 16 vCPUs (AMD EPYC, Intel Xeon).", "HSE06 single point, 4 runs (162 atoms): 420 to 709 s each on 16 vCPUs (AMD EPYC)."]}